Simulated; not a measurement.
{"formula": "Sr2Pd3Al5", "space_group": "Ibam", "property": "relaxed structure and formation energy", "method": {"name": "r²SCAN", "program": "dft", "known_error": "On alloys and other crystals with few anions or none in our tests, it missed measured formation enthalpies by 0.05 eV per atom and volumes by 1.5% on average. Its competing phases and elements may have used any of our builds. Put on one zero, their energies agreed within 0.13 meV per atom in nine of ten, but about one magnetic run in fifty ended in another state."}, "notes": ["The hull is built from a list of measured and predicted phases of these elements, in the same method. Most of those were relaxed by a learned potential and then loosely by DFT, which in a few left the potential's cell as it was.", "In our tests the cohesive energies of 22 transition metals missed by 0.4 eV per atom on average, and a compound carries its elements' errors in proportion.", "The states at the Fermi level are averaged over about 0.1 eV.", "A label such as Pd1 counts that element's sites, in the structure's order.", "The formation energy is relative to fcc Sr (ferromagnetic in r²SCAN, unlike the real metal; the moments lower that metal by about 8 meV per Sr atom), fcc Pd (ferromagnetic in r²SCAN, unlike the real metal; the moments lower that metal by about 10 meV per Pd atom) and fcc Al.", "Our list of phases has no other structure of this formula, so none was compared."], "values": {"formation_energy_eV_per_atom": -0.656, "energy_above_hull_meV_per_atom": 61, "cohesive_energy_eV_per_atom": 4.04, "band_gap_eV": 0.0, "states_at_fermi_level_per_eV_per_atom": 0.42, "unenhanced_sommerfeld_coefficient_mJ_per_K2_per_mol_of_atoms": 1.0, "density_g_per_cm3": 5.16, "volume_Å3_per_atom": 20.24, "magnetic_order": "none", "dimensions_of_bonding": 3, "is_polar": false, "nearest_neighbours_Å": {"Pd–Al": 2.53, "Sr–Al": 3.24}, "neighbours": {"Sr": "10 Al at 3.24 to 3.45 Å and 4 Pd (2 at 3.29, 1 at 3.37 and 1 at 3.55 Å)", "Pd1": "6 Al (4 at 2.54 and 2 at 2.80 Å) and 2 Pd at 3.00 Å", "Pd2": "5 Al (2 at 2.53, 2 at 2.61 and 1 at 2.62 Å) and 4 Sr (2 at 3.29, 1 at 3.37 and 1 at 3.55 Å)", "Al1": "4 Pd at 2.53 Å, 2 Al at 3.00 Å and 4 Sr at 3.36 Å", "Al2": "3 Pd (2 at 2.61 and 1 at 2.80 Å), 4 Al (2 at 2.71 and 2 at 3.00 Å) and 4 Sr (2 at 3.38 and 2 at 3.40 Å)", "Al3": "3 Pd (2 at 2.54 and 1 at 2.62 Å), 2 Al at 2.71 Å and 4 Sr (1 at 3.24, 2 at 3.28 and 1 at 3.45 Å)"}, "lowest_mixture_of_other_formulas": [{"formula": "SrPdAl2", "space_group": "Cmcm", "share_of_atoms": 0.8, "formation_energy_eV_per_atom": -0.665, "structure_is_by_analogy": true}, {"formula": "PdAl", "space_group": "P2_13", "share_of_atoms": 0.2, "formation_energy_eV_per_atom": -0.926, "structure_is_from": "the Materials Project"}], "energy_above_that_mixture_meV_per_atom": 61}, "structure": {"cell": {"a": 10.625, "b": 12.697, "c": 6}, "sites": [["Sr", "8j", 0.2301, 0.362, 0], ["Pd", "4a", 0, 0, 0.25], ["Pd", "8j", 0.1038, 0.6355, 0], ["Al", "4b", 0.5, 0, 0.25], ["Al", "8g", 0, 0.2209, 0.25], ["Al", "8j", 0.1537, 0.0979, 0]], "relaxed_in": "r²SCAN", "before_relaxation": {"source": "a calculated one from the Alexandria database", "space_group": "Ibam", "cell": {"a": 10.691, "b": 12.774, "c": 6.005}, "sites": [["Sr", "8j", 0.2291, 0.3609, 0], ["Pd", "4a", 0, 0, 0.25], ["Pd", "8j", 0.1029, 0.6368, 0], ["Al", "4b", 0.5, 0, 0.25], ["Al", "8g", 0, 0.2185, 0.25], ["Al", "8j", 0.1564, 0.0965, 0]]}}, "notes_on_the_results": {"notes": ["DFT reaches this structure both by itself and after a learned potential has taken the relaxation's first steps. No distortion of lower symmetry was looked for, except any that an order of spins or orbitals brings, so the crystal may be unstable against one.", "No lower state came from starting with parallel spins."]}, "run_times": {"relaxation_and_ground_state": ["The learned potential PET-MAD, first guess at the structure, which DFT may not use (20 atoms): 13 s on 4 vCPUs (AMD EPYC).", "r²SCAN single point, 3 runs (20 atoms): from 18 s (96 k-points, light settings) to 29 s (24 k-points, spin-polarised) on 4 vCPUs (AMD EPYC), summing to 71 s.", "r²SCAN single point, 3 runs (20 atoms): from 10 s (96 k-points, spin-polarised, light settings) to 13 s (256 k-points) on 16 vCPUs (AMD EPYC), summing to 34 s.", "r²SCAN relaxation, 2 runs (20 atoms): 10 s (45 k-points, 4 steps) and 19 s (96 k-points, 7 steps) on 16 vCPUs (AMD EPYC).", "r²SCAN single point with band energies (20 atoms, 135 k-points, bands at 116 k-points): 20 s on 16 vCPUs (AMD EPYC).", "Together these used 28 vCPU-minutes."]}}